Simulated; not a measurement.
{"step": "Al(C2H5)3* → Al(C2H5)2* + C2H5*", "covered_by": "CH3CH(CH3)O*, 4 in the cell, or 2.9 a nm²", "face": "Al₃Ti(110)", "about": "Part of a network of reactions for the thermal atomic layer deposition of Al3Ti on itself. The slab was cut from the crystal at rev-vdW-DF2's lattice (a = 3.833, c = 8.610 Å), and is 8.1 Å thick, with its lowest 57% of atoms held and Al outermost. In rev-vdW-DF2 it had the lowest surface energy of 23 endings of 9 low-index faces that aren't polar, each in its smallest cell, at chemical potentials midway between those of the film's equilibria with its two neighbouring solids. In rev-vdW-DF2's tests of this slab with Cl, CO and an adatom, a finer k-mesh than the energies' moved an energy of adsorption by up to 0.03 eV (1.9%), a wider cell (where the site was the same) by 0.007 eV (0.5%), and more held layers by 0.07 eV (4.5%), where the percentages are of those energies' mean size.", "method": "Plane-wave PAW DFT in our DFT code. rev-vdW-DF2 made the structures and vibrations, from starts that learned potentials proposed, and r²SCAN+rVV10, optB88-vdW and RPBE are single points on those structures. optB88-vdW is close kin to rev-vdW-DF2, so their agreement shows little. RPBE has no dispersion, so it binds large fragments too weakly, to the slab and to each other. A star marks what is adsorbed. Energies are electronic, with no zero-point energy unless they say so. PET-MAD ran with D3 dispersion. The slab is Al66Ti18, with its lowest 48 atoms held, in a cell of 1.40 nm² by 27.5 Å, with a dipole correction. Its k-mesh is 2×2 shifted for structures and 3×3 shifted for energies, which are extrapolated from a Gaussian smearing of 0.2 eV. Each energy had a search for lower electronic states. rev-vdW-DF2's also tested for a magnet, and the other methods have spin only where it found one. In a bond or a structure the slab's atoms are marked (s) and the layer's (l), and z is from the slab's highest atom under the layer alone. Atoms count as bonded within 1.22 times the sum of their covalent radii plus 0.1 Å, and hollows of different stacking aren't told apart. Wavenumbers are with the slab held still, so by the reduced mass the stretch of a bond to one of its atoms is too low, by up to about half where that atom is much the lighter. The layer is held still too, so the stretch of a heavy atom's bond to one of its light atoms can be several times too low. The layer's copies are spectators, and whatever the equation names is added to them. Every structure has that same count, which stay whole on the slab but are arranged anew, and its energy is taken against the layer alone, as its own search arranged it, which needn't be the lowest way. What is added can squeeze the spectators into the rest of a small cell, which can cost more than on a wide face at this coverage. Only a metal atom that is added, bare or in a complex, may bond to spectators, and not if one of its ligands is their like. Any other bond to one counts as another species, and so as another step. Whether such a layer would form, or last at a process's temperature, isn't tested here. Each reactant and product is at its lowest found, in a cell of its own with the whole layer. But Al(C2H5)3* was sought by landing the free molecule, so a lower form may lie behind a barrier. A path may pass through such a form, and the values still count from the given one.", "the_layer_alone_in_rev-vdW-DF2": {"copies_by_their_bonds": {"O to 2 Al": 4}}, "search": "The learned potential PET-MAD began 18 scans and 40 guesses with the bonds half made, tried tops in 64 further arrangements of the spectators, and refined the lowest. DFT tried 3 of its lowest paths, and a lower one may exist. Moves between sites, of the spectators too, are taken to be faster than the step.", "known_errors": ["Against 15 barriers of small molecules on Ru, Rh, Ir and NiAl, derived from measurements (three are those of functionals that match molecular beams, one of them RPBE), the mean absolute error was 0.41 eV (46% of the mean size) in rev-vdW-DF2, 0.50 (55%) in r²SCAN+rVV10, 0.35 (39%) in optB88-vdW and 0.16 (18%) in RPBE. On average rev-vdW-DF2 put the 7 from the gas 0.56 eV (77%) too low, the 5 splittings on the surface 0.29 eV (31%) too low and the 3 recombinations 0.28 eV (22%) too high. In rev-vdW-DF2, 29 differences between them of over 0.2 eV (0.87 on average) were 58% off, and 86% had the right sign. So rev-vdW-DF2 missed our pass mark (0.2 eV and 25%, with differences under 50% off and 85% right in sign). RPBE met it. Trends between faces are barely tested. No measured case had a halogen, a precursor or a large ligand, or was on Mo or a silicide.", "In all 26 whole reactions that were checked against tabulated enthalpies (of metal halides, carbonyls and RuO₄), all four methods put the way from the gaseous precursor to the film too far uphill, by a mean 1.6 to 1.9 eV a molecule (47% to 57% of the mean size). Their spread doesn't show this error, and how it's shared among the steps is unknown.", "That check is of clean faces. Among spectators only two values were checked, water's binding among O on Ru and CO's barrier to burning among O on Rh (with 0.44 of a layer, against the measured 0.5), and the mean absolute error was 0.18 eV (20% of the mean size) in rev-vdW-DF2, 0.33 (37%) in r²SCAN+rVV10, 0.18 (21%) in optB88-vdW and 0.27 (30%) in RPBE. These are too few for a pass.", "A lower arrangement may exist. A fragment that is no step's reactant has seldom had such a start.", "Of 161 random states and tops on covered faces, a search twice as long from another seed found one lower by over 0.1 eV for 29 (18%), by 1.12 eV at most, and only a higher one for 25. It found one for 1 of the 2 that had none.", "In 14 random cases with no spin in the narrower cells, VASP's r²SCAN+rVV10 gave the saddles' heights over their two ends within 0.008 eV of this program's on average (1.0% of their mean size), and 0.04 eV at worst."], "outcome": "The top is a saddle that was converged on DFT's forces, with a negative curvature along its mode. DFT relaxations from its two sides gave the structures before and after it. Those could stop at 0.05 eV/Å, so either may be a shelf and no true minimum.", "top_above_the_reactants_eV": {"covered": {"rev-vdW-DF2": 0.25, "r²SCAN+rVV10": 0.11, "optB88-vdW": 0.37, "RPBE": 0.59, "range": "0.48 eV, 145% of their mean size (0.26 eV without RPBE)"}}, "top_above_the_free_molecule_eV": {"covered": {"rev-vdW-DF2": -0.76, "r²SCAN+rVV10": -0.92, "optB88-vdW": -0.89, "RPBE": 1.51, "range": "2.43 eV, 238% of their mean size (0.16 eV without RPBE)", "signs": "differ, but only by RPBE's"}}, "rates": {"about": "By transition-state theory, at kT/h over the highest in free energy of the top and the two sides, with no tunnelling, diffusion or count of equivalent paths. Where two fragments meet, a constant is per site, and is to be multiplied by both coverages. The adsorbate's atoms vibrate harmonically on a rigid slab, with imaginary modes and those under 50 cm⁻¹ raised to that, which understates the entropy of what is loosely bound. They leave out the layer's own vibrations and the entropy of its arrangements. The products apart have no energy here, so no rise to them is counted.", "°C": [200, 300, 400], "forward": {"rev-vdW-DF2_zero_point_change_to_the_top_eV": 0.04, "rev-vdW-DF2_prefactor_over_the_top_at_300_°C_per_s": "3.7e+10", "log10_rate_constant_per_s": {"rev-vdW-DF2": [7.5, 8.0, 8.4], "r²SCAN+rVV10": [9.1, 9.3, 9.5], "optB88-vdW": [6.3, 7.0, 7.5], "RPBE": [4.0, 5.1, 5.9], "range": [5.1, 4.2, 3.6], "range_without_RPBE": [2.8, 2.3, 2.0]}}, "from_the_gas": {"about": "Of an ideal gas that is trapped at every collision, and then either leaves or takes this step, on 15 sites a nm². It assumes a free way to where the path begins, which may be a ready hole in the layer, so the real chance may be orders of magnitude lower.", "collisions_per_site_and_s_at_10_Pa": [7600.0, 6900.0, 6300.0], "log10_chance_per_collision_if_the_way_in_is_free": {"rev-vdW-DF2": [-0.7, -1.9, -2.7], "r²SCAN+rVV10": [0.0, -0.6, -1.5], "optB88-vdW": [-0.1, -0.8, -1.7], "RPBE": [-24.8, -21.8, -19.7], "range": [24.8, 21.2, 18.2], "range_without_RPBE": [0.7, 1.3, 1.2]}}}, "in_rev-vdW-DF2": {"apart": {"Al(C2H5)3*": "Al to 2 Al"}, "along_the_path": {"before": {"eV_against_the_top_on_the_structures_mesh": -0.15, "parting_Al1–C16_Å": 2.02, "bonded": "no bond to the slab"}, "top": {"eV_against_the_top_on_the_structures_mesh": 0.0, "parting_Al1–C16_Å": 2.43, "bonded": "Al to 3 Al and 1 Ti; C to 1 Al"}, "after": {"eV_against_the_top_on_the_structures_mesh": -0.18, "parting_Al1–C16_Å": 3.25, "bonded": "Al to 4 Al and 1 Ti; C to 1 Al"}}, "at_the_top": {"bonds_to_the_slab_Å": {"Al1–Al(s)": [2.74, 3.13, 3.16], "Al1–Ti(s)": [3.01], "C16–Al(s)": [2.19]}, "own_bonds_Å": {"Al1–C2": 2.03, "C2–C5": 1.53, "Al1–C9": 2.03, "C9–C12": 1.54, "Al1–C16": 2.43, "C16–C19": 1.54}, "bader_charge_e": -0.71, "bader_charges_e": {"Al1": 1.63, "C2": -0.62, "C5": 0.03, "C9": -0.62, "C12": 0.03, "C16": -0.76, "C19": 0.03}, "work_function_eV": {"the_layer_alone": 3.04, "with_it": 3.22}, "wavenumbers_cm-1": "92i 75 88 90 121 123 132 158 166 189 206 218 225 259 270 295 303 326 353 490 511 546 586 608 888 896 907 924 927 934 970 972 981 1143 1155 1158 1210 1217 1219 1350 1353 1357 1376 1385 1389 1432 1440 1450 1453 1454 1460 2844 2871 2872 2904 2906 2908 2910 2942 2952 2969 2972 2982 3015 3029 3046", "to_the_nearest_spectators_Å": ["H18–H(l) 1.90", "H21–H(l) 2.12", "H14–H(l) 2.13"], "structure_Å": "Al1 0.00 0.00 1.69; C2 -1.82 0.07 2.57; H3 -2.49 -0.46 1.86; H4 -2.19 1.11 2.57; C5 -2.00 -0.54 3.97; H6 -1.46 0.03 4.74; H7 -1.63 -1.57 4.01; H8 -3.06 -0.56 4.29; C9 1.22 -1.18 2.80; H10 0.79 -2.20 2.72; H11 2.19 -1.25 2.28; C12 1.47 -0.88 4.29; H13 0.54 -0.93 4.88; H14 2.17 -1.61 4.75; H15 1.90 0.12 4.45; C16 1.14 2.03 2.39; H17 1.58 3.02 2.13; H18 2.00 1.45 2.74; C19 0.17 2.27 3.55; H20 0.61 2.95 4.31; H21 -0.78 2.72 3.23; H22 -0.08 1.35 4.08; Ti(s) -0.17 -0.14 -1.31; Al(s) 1.15 1.99 0.19; Al(s) 1.19 -2.30 -0.12; Al(s) -1.55 2.00 -0.15; H(l) 3.77 1.37 3.46; H(l) -0.15 4.41 2.12; H(l) 3.57 -2.49 3.42"}}, "notes": ["On the clean face's lowest proposed path DFT found no saddle, as it only falls towards the products, so there is no top to compare.", "In RPBE the reactant lies above the free molecule at this structure, so barriers and rates from that state mean little there."], "doubts": ["The barrier to getting through the layer from the gas has no estimate here, and may be what limits this step.", "Some of these results are doubtful; see the notes after them."], "notes_on_the_results": {"doubts": ["In rev-vdW-DF2 1 of 6 starts of Al(C2H5)3* didn't stay as they were. The lowest of those became Al(C2H5)* + 2 C2H5*, 0.18 eV above the given state, which may be short-lived."]}, "run_times": ["a search for a fragment's layers with the learned potential PET-MAD (216 atoms): 9,091 s on 16 vCPUs (AMD EPYC).", "anneals by molecular dynamics, and relaxations with a learned potential, and not DFT (128 atoms): 140 s on one shared H100.", "relaxations with a learned potential, and not DFT (128 atoms): 2 s on one shared H100.", "rev-vdW-DF2 relaxation of a slab in our DFT code, 5 runs (128 atoms): 132 to 439 s each on 16 vCPUs (AMD EPYC, Intel Xeon).", "rev-vdW-DF2 single point on a slab in our DFT code, with a search for lower electronic states, 5 runs (128 to 150 atoms): 29 to 246 s each on 16 vCPUs (AMD EPYC, Intel Xeon).", "a search for a fragment's poses with the learned potential PET-MAD (106 atoms): 2,169 s on 16 vCPUs (AMD EPYC).", "a search for a step's saddles with the learned potential PET-MAD, 2 runs (106 to 150 atoms): 1,529 to 3,158 s each on 16 vCPUs (AMD EPYC, Intel Xeon).", "a search for a fragment's poses among spectators with the learned potential PET-MAD (150 atoms): 1,801 s on 16 vCPUs (AMD EPYC).", "rev-vdW-DF2 search for a saddle and its ends in our DFT code, with the learned potential PET-MAD choosing the steps (150 atoms): 886 s on 16 vCPUs (AMD EPYC).", "r²SCAN+rVV10 single point on a slab in our DFT code, with a search for lower electronic states, 3 runs (128 to 150 atoms): 163 to 184 s each on 16 vCPUs (AMD EPYC).", "optB88-vdW single point on a slab in our DFT code, with a search for lower electronic states, 3 runs (128 to 150 atoms): 67 to 69 s each on 16 vCPUs (AMD EPYC, Intel Xeon).", "RPBE single point on a slab in our DFT code, with a search for lower electronic states, 3 runs (128 to 150 atoms): 32 to 45 s each on 16 vCPUs (AMD EPYC).", "rev-vdW-DF2 force constants of an adsorbate by finite differences in our DFT code, 4 runs (150 atoms): 530 to 2,202 s each on 16 vCPUs (AMD EPYC, Intel Xeon)."]}